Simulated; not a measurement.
{"formula": "SrCu2O2", "space_group": "I4_1/amd", "property": "relaxed structure and ground state", "method": {"name": "HSEsol", "program": "dft", "in_general": "The crystal is relaxed with density functional theory in a plane-wave PAW code, using HSEsol, a hybrid of PBEsol with a quarter of exact exchange at short range, with spin. DFT starts from a learned potential's guess (PET-MAD or PET-OMat) where that lies near the starting structure, and from the starting structure too where the guess goes far. A few collinear magnetic orders are tried wherever a moment survives, and the relaxation keeps the starting symmetry unless such an order lowers it. All this is at 0 K, for perfectly ordered crystals, without zero-point energy, spin–orbit coupling, a Hubbard U or long-range dispersion forces. Here r²SCAN relaxes each crystal first and searches its magnetic orders. HSEsol then relaxes it again on a coarser k-mesh, and its energy is corrected to the usual mesh by the change that r²SCAN shows between the two. In HSE06, where we tested it, that leaves an error of about 2 meV per atom in an insulator, and up to 20 in a metal. Where both functionals give a crystal no moments and a gap of over 0.15 eV, and r²SCAN shows that the coarser mesh displaces its structure, that is corrected in the same way.", "caveats": ["HSEsol keeps HSE06's screening length, which HSE06's authors chose partly by its agreement with 13 solids' measured band gaps, and this crystal may have been among them."]}, "structure": {"origin_choice": 2, "cell": {"a": 5.407, "c": 9.728}, "sites": [["Sr", "4a", 0, 0.75, 0.125], ["Cu", "8d", 0, 0, 0.5], ["O", "8e", 0, 0.25, 0.1245]], "relaxed_in": "HSEsol", "starting_structure": "a calculated one from the Materials Project", "before_relaxation": {"space_group": "I4_1/amd", "origin_choice": 2, "cell": {"a": 5.451, "c": 9.829}, "sites": [["Sr", "4a", 0, 0.75, 0.125], ["Cu", "8d", 0, 0, 0.5], ["O", "8e", 0, 0.25, 0.1248]]}}, "values": {"volume_Å3_per_atom": 14.22, "density_g_per_cm3": 5.76, "formation_energy_eV_per_atom": -1.489, "band_gap_eV": 3.09, "least_direct_gap_eV": 3.09, "magnetic_order": "none"}, "notes_on_the_results": {"notes": ["Relaxed SrCu₂O₂: space group I4_1/amd, 10 atoms in the primitive cell, 14.22 Å³ per atom, 5.76 g/cm³", "Neighbours: Sr has 6 O (2 at 2.43 and 4 at 2.70 Å) [SrO₆ octahedron, uneven bonds]. Cu has 2 O at 1.82 Å (180° apart) and 2 Cu at 2.70 Å. O has 2 Cu at 1.82 Å (96° apart) and 3 Sr (1 at 2.43 and 2 at 2.70 Å). The shortest Sr–Cu distance is 3.26 Å and Sr–Sr 3.64 Å.", "Formation energy: −1.489 eV per atom, from fcc Sr (space group Fm-3m, ferromagnetic in the lowest state that our search found in HSEsol, unlike the real metal), fcc Cu (space group Fm-3m) and O₂ molecules.", "Magnetism: no moments.", "r²SCAN had relaxed the crystal to 14.60 Å³ per atom.", "Band gap (HSEsol): 3.09 eV, direct, at Γ. On this structure r²SCAN's gap is 2.06 eV, and direct."]}, "run_times": {"this_calculation": ["r²SCAN single point, 4 runs (10 atoms): from 6 s (32 k-points) to 10 s (245 k-points) on 4 vCPUs (Intel Xeon), summing to 32 s.", "r²SCAN relaxation (10 atoms, 75 k-points, 4 steps): 12 s on 4 vCPUs (Intel Xeon 6975P-C).", "HSEsol relaxation (10 atoms, 32 k-points, 5 steps): 39 s on 16 vCPUs (AMD EPYC).", "r²SCAN single point with band energies, 2 runs (10 atoms, 75 k-points): 5 s (bands at 3 k-points) and 11 s (bands at 61 k-points) on 4 vCPUs (AMD EPYC).", "HSEsol single point (10 atoms, 75 k-points): 15 s on 16 vCPUs (Intel Xeon).", "Together these used 18 vCPU-minutes."]}}